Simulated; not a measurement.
{"formula": "VCoAl5", "space_group": "P4/mmm", "property": "orbital make-up of the electronic states", "method": {"name": "r²SCAN, with Löwdin's projections of the states", "program": "our DFT code", "known_error": "In our tests on 61 crystals, our DFT code and VASP agreed within 0.05 eV on a centre and 1 point on a share nine times in ten, but another choice of orbitals often changes a share by 10 to 60% of itself, and typically moves a centre by 0.1 eV, or by 0.3 for an early metal's d and 0.7 for a metal's p."}, "notes": ["Our DFT code projects the states on free atoms' orbitals, made orthogonal by Löwdin's method, and our own script averages over energy, so counts and shares are approximate.", "A shell's centre is the mean energy of the middle 80% of its filled states, over all its element's atoms, and its marks are the means around their 10% and 90% points. Its count includes its share of the bonds, so a formally empty shell has one too.", "Energies are from the Fermi level, and states are counted down to −12 eV, or −17 for V 3d and Al 3p. A shell may have gaps between its marks, so its centre is a mean and needn't be a level. Weight in a distant band can pull a mark far out, and the centre too.", "Densities of states are of both spins, and are converged to about 5%, except beside narrow peaks and in dips. Those at the Fermi level are averaged over about 0.1 eV, so beside a steep edge they take in its tail.", "The rest of the states lies in shells that aren't named, such as most elements' outer s, or in no orbital, as between the atoms. Most metals' empty p shells aren't projected on, so their neighbours' counts and shares take in part of that weight.", "The remaining notes are on the crystal's structure and ground state.", "r²SCAN puts the magnetic metals Cr, Fe and Co too low in energy beside many of their compounds, so one that has been made can seem unstable, most of all where that element is among its competing phases.", "r²SCAN can give a metal moments that are too large, or that the real one lacks, and can choose the wrong order."], "structure": {"cell": {"a": 4.045, "c": 6.334}, "sites": [["V", "1a", 0, 0, 0], ["Co", "1b", 0, 0, 0.5], ["Al", "1c", 0.5, 0.5, 0], ["Al", "4i", 0, 0.5, 0.2932]], "relaxed_in": "r²SCAN", "starting_structure": "a calculated one from the Alexandria database"}, "values": {"filled_shells": {"V 3d": {"electrons_per_atom": 4.1, "centre_eV": -1.85, "lower_mark_eV": -4.4, "upper_mark_eV": -0.4}, "Co 3d": {"electrons_per_atom": 8.1, "centre_eV": -2.16, "lower_mark_eV": -3.6, "upper_mark_eV": -1.0}, "Al 3p": {"electrons_per_atom": 2.2, "centre_eV": -4.08, "lower_mark_eV": -8.1, "upper_mark_eV": -1.2}}, "states_at_the_fermi_level_per_eV_per_atom": 0.29, "mean_states_per_eV_per_atom_in_ranges_from_the_fermi_level": {"−1.5 to 0 eV": 0.53, "−0.3 to 0 eV": 0.34, "0 to 0.3 eV": 0.32, "0 to 1.5 eV": 0.52}, "shares_at_the_fermi_level_percent": {"V 3d": 37, "Al 3p": 30, "Co 3d": 20, "the rest": 13}, "states_at_the_fermi_level_per_eV_per_atom_of_its_element": {"V 3d": 0.77, "Co 3d": 0.41, "Al 3p": 0.12}}, "ground_state": {"method": "r²SCAN", "program": "our DFT code", "energy_above_hull_meV_per_atom": 65, "magnetic_order": "antiferromagnetic"}, "notes_on_the_results": {"notes": ["Within 1.5 eV of the Fermi level the density of states, per eV and atom and averaged over about 0.1 eV, is highest (0.87) at the lower end of that range. Within 1.5 eV of the Fermi level it is lowest (0.29) at −0.05 eV."]}, "run_times": {"this_property": ["Our DFT code, r²SCAN single point with density of states (14 atoms, 6×6×6 k-mesh, 1,584-point k-mesh for the density of states, spin-polarised): 41 s on 16 vCPUs (AMD EPYC)."]}}